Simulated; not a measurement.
{"formula": "Ba2CaAmO6", "space_group": "P2_1/c", "property": "electric field gradients and quadrupole couplings", "method": {"name": "r²SCAN", "program": "dft", "known_error": "In our tests on 74 crystals, none a known magnet or with a U, 83 quadrupole couplings lay typically 10% from the measured ones, but small ones can be far off, and in four salts with nearly degenerate d orbitals Fe's Mössbauer splittings were mostly 1.6 to 3 times too large."}, "notes": ["The gradients are for atoms at rest. Vzz is the tensor's principal value of largest size. A coupling is the size of eQVzz/h, for the isotope's tabulated quadrupole moment Q (Stone, IAEA, INDC(NDS)-0833, 2021). A site's number counts its element's sites in the structure's order.", "Spin–orbit coupling is left out, which can move the gradients at and beside Am. In our tests it moved some heavy elements' by next to nothing, and Bi's in Bi₂Se₃ by over half.", "The gradients are those of the magnetic state, whose order, uneven filling of the orbitals or slight distortion can give a site a gradient or an asymmetry that the structure's symmetry forbids. Where it makes a site's atoms differ, the largest is given. An NQR line leaves out the hyperfine field of that order, which would split it.", "The remaining notes are on the crystal's structure and ground state.", "Nearly all the compounds of Am from which the hull is built are copies of like elements' compounds, so a missing competing phase is likelier than usual.", "A partly filled 5f shell has several states in r²SCAN, and a calculation can end in one that is up to 0.1 eV per atom above the lowest, with another gap and another ranking of the magnetic orders. In our tests against measurement, r²SCAN bound trivalent americium too weakly, by about 0.8 eV for each Am atom, and tetravalent by 0.4. So it can make americium divalent where it really isn't.", "r²SCAN puts the filled 5f levels of americium too high and the empty ones too low, so the real gap may be much wider than r²SCAN's, as it was by 1.5 to 2 eV in our tests of three dioxides.", "r²SCAN can choose the wrong magnetic order, or give one to a crystal that really has none."], "caution": "Some of these results are doubtful; see the notes after them.", "structure": {"cell": {"a": 6.121, "b": 6.069, "c": 10.572, "beta": 125.16}, "sites": [["Ba", "4e", 0.2519, 0.0171, 0.75], ["Ca", "2a", 0, 0, 0], ["Am", "2d", 0.5, 0, 0.5], ["O", "4e", 0.1987, 0.01, 0.2626], ["O", "4e", 0.277, 0.7128, 0.0325], ["O", "4e", 0.3229, 0.2408, 0.0341]], "relaxed_in": "r²SCAN", "starting_structure": "a guess, made by putting other elements into another crystal's structure, with its cell estimated from like compounds, by learned potentials and a fit to DFT's volumes"}, "values": {"sites": {"Ba": {"Vzz_1e21_V_per_m2": -6.25, "asymmetry": 0.06, "isotope": "137Ba", "quadrupole_coupling_size_MHz": 35.7, "highest_NQR_line_MHz": 17.8}, "Ca": {"Vzz_1e21_V_per_m2": 0.73, "asymmetry": 0.93, "isotope": "43Ca", "quadrupole_coupling_size_MHz": 0.722, "highest_NQR_line_MHz": 0.14}, "Am": {"Vzz_1e21_V_per_m2": null}, "O1": {"Vzz_1e21_V_per_m2": 4.03, "asymmetry": 0.25, "Vzz_axis": "towards a neighbouring Am", "isotope": "17O", "quadrupole_coupling_size_MHz": 2.5, "highest_NQR_line_MHz": 0.74}, "O2": {"Vzz_1e21_V_per_m2": 3.68, "asymmetry": 0.76, "Vzz_axis": "towards a neighbouring Am", "isotope": "17O", "quadrupole_coupling_size_MHz": 2.28, "highest_NQR_line_MHz": 0.626}, "O3": {"Vzz_1e21_V_per_m2": 3.98, "asymmetry": 0.47, "Vzz_axis": "towards a neighbouring Am", "isotope": "17O", "quadrupole_coupling_size_MHz": 2.47, "highest_NQR_line_MHz": 0.712}}}, "ground_state": {"method": "r²SCAN", "program": "dft", "energy_above_hull_meV_per_atom": 0, "magnetic_order": "ferromagnetic", "kind_of_order_is_decided_in_this_method": false}, "notes_on_the_results": {"notes": ["In 10²¹ V/m², Vzz comes out as −14.3 (asymmetry 0.54) at Am. That isn't given as a value, since the f shell may be partly filled, and this calculation can't be relied on for which of its orbitals are filled.", "By Löwdin's projections, O1's p orbital along the axis of Vzz holds 1.52 electrons, and the two across it 1.66 each on average; O2's p orbital along the axis of Vzz holds 1.51 electrons, and the two across it 1.64 each on average; O3's p orbital along the axis of Vzz holds 1.51 electrons, and the two across it 1.65 each on average. These counts move charge from anions to cations, so they compare only between sites with like neighbours, and to about 0.03 electron. In our tests an imbalance of under 0.2 electron followed the gradient poorly.", "Where the asymmetry is near 1, Vzz's sign and axis say little.", "The remaining notes are on the crystal's structure and ground state.", "The ground state's moments on americium are the spins alone, without the orbital moments that spin–orbit coupling brings. The real moments on americium, and their order, may be quite different, or they may vanish.", "The magnetic order is undecided, since the lowest states are too close to rank with confidence.", "The gap depends on the order: in r²SCAN and on the same k-points, another state, with opposed spins and no net moment, has a gap that is 0.08 eV wider."]}, "run_times": {"this_property": ["r²SCAN single point with electric field gradients (20 atoms, 108 k-points, spin-polarised): 48 s on 16 vCPUs (AMD EPYC).", "r²SCAN single point (20 atoms, 108 k-points, spin-polarised): 58 s on 16 vCPUs (Intel Xeon).", "Together these used 28 vCPU-minutes."]}}